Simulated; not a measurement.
{"formula": "Ir5GaAl4", "space_group": "P4/mmm", "property": "optical response and colour of a metal", "method": {"name": "r²SCAN", "program": "dft", "known_error": "In our tests on 21 metals, its reflectance near 633 nm missed the measured one by 4 percentage points in the median, but by 19 to 28 in copper, TiN and AuAl₂, and in an earlier test by 38 in VN."}, "notes": ["The spectrum is that of independent particles, without local fields or spin–orbit coupling. The free electrons' damping isn't calculated, but taken as 0.1 eV. The transitions between bands are smeared by 0.1 eV, and their lifetimes, which would smooth peaks and dips, are left out.", "A reflectance is a flat surface's at normal incidence, and the colour is that of its mirror reflection in daylight. They and ε are means over polarisations. The film is free-standing and has that mean ε, and the sunlight is AM1.5G. The sphere is far smaller than the wavelength, and a value for a range is a mean over photon energy.", "The lowest plasmon is taken as the first energy at which ε₁ rises through zero with an ε₂ under 2, or under 5 if that zero is sharp. The strongest peak of energy loss can lie far higher. Over 8 eV ε₁ often grazes zero, so the plasmon can be many eV wide, and another zero could have counted. Its energy hasn't been tested against measurement."], "values": {"unscreened_plasma_energy_of_free_electrons_eV": 4.28, "least_unscreened_plasma_energy_over_polarisations_eV": 4.13, "polarisation_of_plasmon_and_onset": "none, as they are those of the mean ε", "lowest_plasmon_eV": 21.84, "interband_onset_eV": null, "reflectance_percent": {"450 nm": 41, "550 nm": 43, "633 nm": 47, "650 nm": 47}, "permittivity_at_633_nm": {"ε1": 2.2, "ε2": 15}, "interband_ε2": {"0.5 eV": 21, "0.75 eV": 29, "1 eV": 28, "1.25 eV": 24, "1.5 eV": 20, "2 eV": 14, "3 eV": 12, "5 eV": 8.0}, "colour_CIELAB": {"L*": 72, "a*": 2, "b*": 3, "C*": 4}, "sunlight_absorbed_by_an_opaque_piece_percent": 49, "daylight_through_a_10_nm_film_percent": 33, "width_of_hyperbolic_range_eV": 0.0, "absorption_of_a_small_sphere_in_water_um2_per_um3": {"400 to 700 nm": 15, "700 to 1350 nm": 6.3}, "mean_interband_ε2_from_800_to_2500_nm": 25}, "structure": {"cell": {"a": 2.999, "c": 15.003}, "sites": [["Ir", "1a", 0, 0, 0], ["Ir", "2g", 0, 0, 0.1993], ["Ir", "2g", 0, 0, 0.3986], ["Ga", "1d", 0.5, 0.5, 0.5], ["Al", "2h", 0.5, 0.5, 0.0997], ["Al", "2h", 0.5, 0.5, 0.2989]], "relaxed_in": "r²SCAN", "starting_structure": "a calculated one from the Alexandria database"}, "ground_state": {"method": "r²SCAN", "program": "dft", "energy_above_hull_meV_per_atom": 5, "magnetic_order": "none"}, "notes_on_the_results": {"notes": ["The free electrons' plasma energy is 4.28 eV (4.3 across c and 4.1 along c). The mean ε₁ first rises through zero at 1.26 eV, but with an ε₂ of 24 that is too damped to count as a plasmon. The lowest zero that is sharp, or has little loss, is the plasmon at 21.84 eV.", "Up to 8 eV, the mean ε₂ of the transitions between bands has local peaks of 29 at 0.8 eV and 11 at 7.5 eV. It is already over 1 at 0.3 eV, the lowest energy that is looked at, so no onset is given. A clear window, in which it stays under 1 just above the plasmon, is looked for only where the plasmon lies under 5 eV.", "The absorption of a small sphere of it in water has no strong, clear peak between 0.5 and 5 eV, but rises to 55 μm² per μm³ by 5 eV. The sphere's plasmon needs ε₁ near −3.5 and a small ε₂.", "From 0.94 eV to 1.29 eV, ε₁ is negative for one polarisation and positive for another. But to count as hyperbolic it has to be larger in size than ε₂ in both, and no such range is 0.05 eV wide. Within that stretch it comes nearest at 1.27 eV, where ε is 0.24 + 24i across c and −0.27 + 24i along c."]}, "run_times": {"this_property": ["r²SCAN single point with independent-particle optics (10 atoms, 400 k-points, 125 bands, k·p interpolation between the k-points): 6.3 min on 4 vCPUs (AMD EPYC)."]}}